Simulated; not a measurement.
{"material": "amorphous SiO₂/largely crystalline HfO₂ with an oxide layer of 50% Nb and 50% Ti", "family": "dipole layers between amorphous silica and largely crystalline hafnia", "design": {"dopant": "Nb", "codopant": "Ti", "share": 50}, "added_cations_1e14_per_cm2": {"Nb": 3.63, "Ti": 3.63}, "method": "Learned potentials made this structure. NEP89 quenched the two films, and PET-MAD relaxed them, and then, with every mass set to 25 u, melted the middle of the stack at 5000 K, held it at 3200 K for 4.5 ps, cooled it to 1400 K in 9 ps and then to 100 K, and relaxed it. r²SCAN at 500 eV (PAW, Γ point, dipole correction) then relaxed it for up to 12 steps, towards 0.12 eV/Å. Atoms tagged 0 stayed where the potentials put them, and those tagged 2 moved as one body. The undoped stacks' and crystalline oxides' values were calculated beforehand in the DFT code, with the same PAW files. A threshold shift is the vacuum step of a blank, which is the same stack with a layer of HfO₂, less this stack's.", "check_against_measurements": "This method missed its check: for six elements, differences between mean shifts were 0.32 V off, where 0.25 was allowed and predicting no change gives 0.44. That supports a large change's direction, and not its size. The other quantities are unchecked. No measured shift was compared for Nb. Measured with Ti alone, in other stacks: about +0.25 V for 1 nm of its oxide (Maeng et al., Applied Physics Letters 96, 082905, 2010).", "limits": "There is no silicon channel, gate metal or fixed charge, and the layer was put at the interface by hand. The potentials have no explicit long-range electrostatics. PET-MAD's energies favour large dipoles more than r²SCAN's do, so it probably exaggerates differences between layers. The slab's free faces can set its gap. The melt's height is fixed by an assumed volume for each oxide, which the added thickness mostly repeats.", "note": "This is one small glass. Its step scatters from glass to glass by 0.6 to 1.2 V, depending on the layer, so only the mean of many is a prediction. A state's shares are as the DFT code divides it among the atoms, and another division would give other shares.", "zero_of_the_shifts": "The blank only adds HfO₂ to HfO₂, which should shift nothing, yet its vacuum step lies 0.26 ± 0.05 V from that of the stack with no layer, for an unknown cause. So the zero of these shifts is unsure by about that much, and those from the blank were mostly more negative than the measured ones. This layer's mean shift is negative from the blank and positive from the stack with no layer, so the calculation doesn't show which way it moves a threshold.", "threshold_shift_of_all_cells_V": {"mean": -0.101, "standard_error": 0.06, "cells": 127, "mean_from_the_stack_with_no_layer": 0.162}, "r2SCAN": {"vacuum_step_hafnia_less_silica_eV": -1.3, "slab_gap_eV": 3.079, "highest_filled_state_shares": {"Si": 0.0, "O": 0.95, "Hf": 0.05, "Nb": 0.0, "Ti": 0.0}, "lowest_empty_state_shares": {"Si": 0.0, "O": 0.22, "Hf": 0.03, "Nb": 0.1, "Ti": 0.65}, "threshold_shift_V": -0.566, "largest_force_left_eV_per_angstrom": 0.102, "dopants": {"Nb": {"effective_coordination_number": 5.23, "oxygen_bond_angstrom": 1.965, "share_of_its_oxygens_on_Si": 0.13, "share_of_its_oxygens_on_Hf": 0.83}, "Ti": {"effective_coordination_number": 4.59, "oxygen_bond_angstrom": 1.885, "share_of_its_oxygens_on_Si": 0.29, "share_of_its_oxygens_on_Hf": 0.65}}, "Si_O_Si_bridges": 42, "oxygens_on_one_Si": 12, "O_O_bonds": 0}, "structure_from_the_learned_potentials": {"cell_angstrom": [10.5, 10.5, 29.0], "elements": "Si O O O O Si O Si O O O O O O O O Si O O O O Si Si O Si Si Si Si O O O O O O O O O Si O O O Si Si O O O Si O Si Si Si Si O O Si O O O O O O O Si Si O O Si Si O Si O O O O O O O Hf O O O O O O Hf Hf Hf Hf Hf Hf Hf O O Hf Hf Hf Hf Hf Hf Hf Hf Hf Hf O O O O O Hf O O O Hf O O Hf O O O O O O O O O O O O O Hf O O Hf O O O O O Hf O O O O O Nb Ti O O O Ti O Nb O O O O O O Ti O Nb Ti O O O O O O O Nb", "tags": "00000110011001011111111110001000100000011011111001110100100101001111111022111212111212111222212111111221221221112122111222122212221122221112211211111111111111111111111111", "positions_angstrom": [[9.438, 1.567, 7.188], [3.667, 6.087, 7.347], [10.252, 8.343, 5.567], [7.912, 2.169, 7.341], [0.241, 3.894, 8.469], [9.934, 9.054, 11.566], [2.537, 1.267, 12.938], [0.986, 3.529, 7.096], [6.335, 0.138, 7.102], [6.795, 5.142, 11.241], [1.996, 6.234, 12.656], [3.45, 8.221, 8.871], [4.907, 9.695, 5.21], [1.178, 2.133, 10.728], [9.073, 8.654, 8.067], [2.701, 3.767, 12.083], [10.28, 6.861, 15.461], [6.65, 10.23, 10.556], [0.014, 5.594, 11.125], [4.728, 1.252, 11.28], [0.27, 8.089, 12.536], [5.639, 6.274, 10.952], [7.081, 8.768, 11.112], [8.52, 3.744, 12.848], [9.994, 4.908, 9.628], [6.342, 1.71, 7.458], [2.511, 9.424, 8.28], [1.383, 8.343, 5.771], [8.379, 9.03, 12.065], [2.467, 2.821, 7.218], [5.47, 8.047, 7.151], [5.261, 2.635, 6.641], [10.321, 0.819, 14.768], [9.355, 0.16, 6.407], [1.267, 4.969, 6.422], [10.402, 2.577, 6.332], [9.43, 6.233, 8.807], [3.481, 10.419, 5.622], [10.253, 1.352, 8.582], [1.784, 10.355, 9.386], [5.335, 6.464, 9.351], [2.72, 5.62, 6.101], [3.218, 5.199, 12.678], [7.077, 2.371, 11.228], [5.893, 1.8, 9.003], [5.934, 7.754, 11.656], [1.712, 2.523, 12.207], [7.583, 8.795, 5.822], [6.082, 9.27, 6.287], [6.145, 1.279, 10.494], [0.426, 6.451, 12.532], [9.066, 7.685, 9.271], [2.229, 6.995, 5.337], [10.323, 0.086, 11.161], [9.071, 9.065, 6.478], [2.196, 9.582, 5.052], [7.113, 3.301, 18.178], [1.453, 8.596, 7.377], [3.56, 4.339, 5.434], [7.612, 7.818, 9.908], [3.37, 10.364, 7.263], [10.214, 8.263, 10.196], [4.518, 7.212, 8.16], [3.714, 2.834, 6.121], [5.445, 4.054, 16.063], [0.795, 6.262, 16.573], [4.819, 2.739, 15.458], [7.769, 3.837, 11.396], [4.307, 5.712, 11.624], [0.593, 0.841, 9.906], [5.511, 9.227, 16.146], [3.457, 1.497, 5.191], [0.252, 9.75, 21.921], [3.756, 1.976, 22.13], [1.939, 9.04, 17.76], [6.035, 6.553, 17.197], [10.306, 0.975, 19.048], [7.255, 0.504, 23.51], [5.524, 3.213, 20.202], [7.251, 9.75, 21.923], [1.409, 1.255, 16.959], [7.541, 1.061, 19.058], [1.867, 3.282, 20.273], [5.503, 6.91, 23.941], [7.267, 4.545, 19.77], [3.754, 0.502, 23.509], [8.89, 2.264, 17.98], [7.2, 9.814, 19.847], [4.532, 5.795, 15.851], [2.003, 8.341, 22.406], [9.004, 3.094, 22.426], [9.002, 4.468, 23.895], [2.005, 1.654, 23.945], [9.598, 9.862, 16.019], [5.504, 8.34, 22.406], [0.415, 9.527, 19.579], [0.211, 4.743, 19.775], [5.553, 1.825, 18.611], [1.78, 1.426, 14.986], [3.657, 4.417, 19.58], [3.739, 9.634, 19.775], [7.253, 5.76, 23.52], [3.753, 5.761, 23.52], [5.579, 8.522, 20.327], [9.003, 6.909, 23.941], [5.502, 9.715, 23.873], [8.983, 3.466, 20.301], [2.001, 4.468, 23.894], [5.504, 3.092, 22.426], [2.099, 0.468, 19.818], [4.037, 7.953, 18.533], [3.577, 2.651, 18.49], [0.253, 5.76, 23.519], [4.13, 0.093, 17.957], [3.751, 4.5, 21.941], [0.254, 0.504, 23.509], [9.819, 9.03, 17.849], [5.37, 0.456, 20.053], [10.216, 6.062, 13.998], [0.252, 4.502, 21.939], [5.503, 4.469, 23.894], [7.254, 4.502, 21.94], [2.063, 5.677, 19.651], [0.254, 1.979, 22.13], [9.006, 9.713, 23.874], [2.002, 6.91, 23.939], [5.312, 5.63, 19.757], [3.754, 7.224, 22.124], [0.252, 7.223, 22.122], [9.004, 8.339, 22.406], [7.73, 1.394, 14.174], [0.144, 8.402, 15.182], [2.005, 3.093, 22.426], [9.004, 1.652, 23.948], [7.253, 7.223, 22.123], [7.255, 1.978, 22.131], [9.057, 5.245, 18.555], [0.148, 7.03, 19.176], [2.118, 6.914, 17.96], [5.506, 1.653, 23.948], [2.005, 9.715, 23.874], [2.049, 8.502, 20.327], [9.012, 8.801, 20.242], [3.749, 9.749, 21.921], [1.639, 1.928, 18.688], [6.642, 0.243, 15.21], [3.206, 2.664, 15.537], [9.216, 3.224, 15.854], [7.222, 8.539, 18.209], [5.727, 7.189, 18.911], [5.113, 2.491, 13.854], [3.542, 9.334, 16.602], [3.504, 5.366, 17.664], [5.575, 10.359, 13.756], [5.604, 1.518, 16.293], [0.654, 2.764, 13.445], [7.512, 6.608, 19.652], [8.831, 3.924, 10.163], [4.456, 1.058, 13.022], [8.368, 0.852, 16.69], [8.908, 7.212, 18.416], [6.8, 7.789, 15.946], [0.308, 3.339, 18.281], [3.731, 5.125, 14.18], [8.772, 6.982, 16.328], [7.861, 9.274, 15.187], [5.973, 6.889, 14.749], [2.958, 10.313, 15.12], [3.296, 7.499, 16.122], [9.194, 2.525, 14.215]]}, "structure_after_r2SCAN": {"cell_angstrom": [10.5, 10.5, 29.0], "elements": "Si O O O O Si O Si O O O O O O O O Si O O O O Si Si O Si Si Si Si O O O O O O O O O Si O O O Si Si O O O Si O Si Si Si Si O O Si O O O O O O O Si Si O O Si Si O Si O O O O O O O Hf O O O O O O Hf Hf Hf Hf Hf Hf Hf O O Hf Hf Hf Hf Hf Hf Hf Hf Hf Hf O O O O O Hf O O O Hf O O Hf O O O O O O O O O O O O O Hf O O Hf O O O O O Hf O O O O O Nb Ti O O O Ti O Nb O O O O O O Ti O Nb Ti O O O O O O O Nb", "tags": "00000110011001011111111110001000100000011011111001110100100101001111111022111212111212111222212111111221221221112122111222122212221122221112211211111111111111111111111111", "positions_angstrom": [[9.438, 1.567, 7.188], [3.667, 6.087, 7.347], [10.252, 8.343, 5.567], [7.912, 2.169, 7.341], [0.241, 3.894, 8.469], [9.984, 9.036, 11.543], [2.513, 1.194, 12.726], [0.986, 3.529, 7.096], [6.335, 0.138, 7.102], [6.85, 5.233, 11.24], [2.031, 6.191, 12.545], [3.45, 8.221, 8.871], [4.907, 9.695, 5.21], [1.14, 2.159, 10.622], [9.073, 8.654, 8.067], [2.743, 3.74, 11.847], [10.274, 6.704, 15.279], [6.841, 10.285, 10.515], [0.039, 5.538, 11.043], [4.712, 0.967, 11.216], [0.347, 8.046, 12.461], [5.684, 6.338, 10.916], [7.137, 8.807, 11.118], [8.533, 3.711, 12.754], [9.968, 4.884, 9.588], [6.342, 1.71, 7.458], [2.511, 9.424, 8.28], [1.383, 8.343, 5.771], [8.443, 8.995, 12.08], [2.467, 2.821, 7.218], [5.47, 8.047, 7.151], [5.261, 2.635, 6.641], [10.348, 0.716, 14.489], [9.355, 0.16, 6.407], [1.267, 4.969, 6.422], [10.402, 2.577, 6.332], [9.43, 6.233, 8.807], [3.481, 10.419, 5.622], [10.253, 1.352, 8.582], [1.791, 10.344, 9.389], [5.385, 6.486, 9.315], [2.72, 5.62, 6.101], [3.236, 5.14, 12.51], [6.913, 2.462, 11.214], [5.869, 1.782, 8.992], [5.931, 7.831, 11.613], [1.762, 2.507, 12.063], [7.583, 8.795, 5.822], [6.082, 9.27, 6.287], [6.128, 1.256, 10.482], [0.464, 6.403, 12.411], [9.088, 7.685, 9.266], [2.229, 6.995, 5.337], [10.342, 0.08, 11.151], [9.071, 9.065, 6.478], [2.196, 9.582, 5.052], [7.06, 3.097, 17.909], [1.453, 8.596, 7.377], [3.56, 4.339, 5.434], [7.655, 7.812, 9.942], [3.37, 10.364, 7.263], [10.256, 8.27, 10.158], [4.518, 7.212, 8.16], [3.714, 2.834, 6.121], [5.499, 3.879, 15.758], [0.823, 6.068, 16.329], [4.804, 2.551, 15.262], [7.727, 3.862, 11.339], [4.347, 5.748, 11.545], [0.59, 0.825, 9.88], [5.503, 9.043, 15.935], [3.457, 1.497, 5.191], [0.19, 9.486, 21.622], [3.695, 1.712, 21.83], [1.925, 8.828, 17.442], [6.084, 6.338, 16.928], [10.272, 0.74, 18.761], [7.194, 0.24, 23.211], [5.466, 2.981, 19.921], [7.189, 9.486, 21.624], [1.363, 0.897, 16.665], [7.483, 0.828, 18.777], [1.814, 3.018, 19.985], [5.441, 6.647, 23.642], [7.21, 4.317, 19.5], [3.693, 0.238, 23.21], [8.849, 2.103, 17.778], [7.145, 9.579, 19.562], [4.567, 5.617, 15.616], [1.942, 8.077, 22.107], [8.942, 2.83, 22.126], [8.94, 4.204, 23.596], [1.943, 1.39, 23.646], [9.699, 9.78, 15.835], [5.442, 8.077, 22.106], [0.36, 9.293, 19.318], [0.188, 4.481, 19.489], [5.511, 1.586, 18.342], [1.817, 1.323, 14.729], [3.611, 4.188, 19.304], [3.69, 9.405, 19.468], [7.191, 5.497, 23.221], [3.691, 5.497, 23.22], [5.53, 8.274, 20.032], [8.941, 6.646, 23.642], [5.44, 9.451, 23.573], [8.927, 3.166, 19.976], [1.94, 4.204, 23.595], [5.443, 2.829, 22.127], [2.042, 0.228, 19.561], [4.036, 7.777, 18.194], [3.525, 2.446, 18.21], [0.191, 5.496, 23.22], [4.041, -0.082, 17.679], [3.69, 4.237, 21.641], [0.193, 0.24, 23.21], [9.755, 8.854, 17.615], [5.32, 0.206, 19.77], [10.197, 5.952, 13.812], [0.191, 4.238, 21.64], [5.441, 4.205, 23.595], [7.192, 4.239, 21.64], [2.004, 5.431, 19.36], [0.192, 1.715, 21.831], [8.945, 9.449, 23.574], [1.94, 6.646, 23.64], [5.267, 5.4, 19.506], [3.692, 6.96, 21.825], [0.191, 6.96, 21.823], [8.942, 8.076, 22.107], [7.779, 1.308, 13.94], [0.129, 8.253, 15.031], [1.944, 2.829, 22.126], [8.943, 1.389, 23.648], [7.191, 6.96, 21.824], [7.194, 1.715, 21.832], [9.047, 5.011, 18.329], [0.116, 6.868, 18.887], [2.114, 6.74, 17.708], [5.445, 1.389, 23.649], [1.943, 9.452, 23.575], [2.019, 8.235, 20.002], [8.946, 8.536, 19.961], [3.687, 9.485, 21.622], [1.627, 1.659, 18.383], [6.797, 0.153, 15.03], [3.193, 2.532, 15.436], [9.206, 3.065, 15.707], [7.192, 8.314, 17.938], [5.682, 6.941, 18.624], [5.024, 2.181, 13.681], [3.562, 9.155, 16.27], [3.533, 5.2, 17.422], [5.763, 10.133, 13.57], [5.608, 1.344, 16.102], [0.726, 2.768, 13.327], [7.458, 6.369, 19.374], [8.776, 3.914, 10.095], [4.422, 0.668, 12.956], [8.319, 0.69, 16.426], [8.871, 7.003, 18.168], [6.812, 7.653, 15.706], [0.312, 3.084, 17.988], [3.71, 4.922, 14.004], [8.78, 6.748, 16.131], [7.944, 9.122, 15.038], [5.979, 6.755, 14.506], [3.144, 10.249, 14.737], [3.295, 7.334, 15.805], [9.243, 2.451, 14.036]]}, "run_times": ["melt and quench of 2 cells with the learned potential PET-MAD, 64 runs (170 atoms): 3,146 to 6,176 s each on 4 vCPUs (AMD EPYC, Intel Xeon).", "r²SCAN relaxation, 128 runs (170 atoms): 121 to 944 s each on 16 vCPUs (AMD EPYC, Intel Xeon).", "HSE06 single point, 4 runs (170 atoms): 525 to 1,645 s each on 16 vCPUs (AMD EPYC, Intel Xeon)."]}